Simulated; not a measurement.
{"formula": "GdTa3O9", "space_group": "P2_1/m", "property": "altermagnetism and spin splitting", "method": {"name": "r²SCAN", "program": "dft", "known_error": "Its classing of a given order agreed with a second analysis for all 137 antiferromagnets in our tests, so it is as sure as the calculated order and structure."}, "notes": ["These values belong to the calculated collinear order, which may well not be the real one, and another order would have others.", "In the calculated order, spins are opposed in all of the Gd–Gd pairs at 3.91 Å and in none at 5.31 Å. The real crystal's pattern can be another.", "The values leave out spin–orbit coupling.", "The remaining notes are on the crystal's structure and ground state.", "In a wide-gap oxide of Ti, V, Nb, Ta, Mo or W, the gap in r²SCAN is typically 0 to 15% below the measured edge of absorption, by our tests.", "r²SCAN can choose the wrong magnetic order, or give one to a crystal that really has none."], "caution": "The crystal's structure or ground state is in some doubt; see the notes after the results.", "structure": {"cell": {"a": 5.313, "b": 7.485, "c": 8.223, "beta": 92.44}, "sites": [["Gd", "2e", 0.0338, 0.25, 0.4349], ["Ta", "2a", 0, 0, 0], ["Ta", "4f", 0.473, 0.0074, 0.6983], ["O", "2e", 0.0947, 0.25, 0.9807], ["O", "2e", 0.3421, 0.25, 0.657], ["O", "2e", 0.4295, 0.25, 0.3122], ["O", "4f", 0.1506, 0.5612, 0.7855], ["O", "4f", 0.2616, 0.5408, 0.467], ["O", "4f", 0.3226, 0.5536, 0.1204]], "relaxed_in": "r²SCAN", "starting_structure": "a calculated one from the Materials Project"}, "values": {"is_altermagnet": false, "largest_spin_moment_within_a_sphere_μB": 6.89}, "ground_state": {"method": "r²SCAN", "program": "dft", "energy_above_hull_meV_per_atom": 0, "magnetic_order": "antiferromagnetic", "kind_of_order_is_decided_in_this_method": false}, "notes_on_the_results": {"notes": ["It isn't an altermagnet, since an inversion takes one spin's atoms to the other's, which makes the two spins' bands the same at every k-point. None of the orders that were searched is one.", "The remaining notes are on the crystal's structure and ground state.", "Learned potentials relaxed some other structures of this formula and put them higher, and DFT didn't calculate them, so one may still be lower.", "The magnetic order is undecided, since the lowest states are too close to rank with confidence."]}}